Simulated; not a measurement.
{"series": "Ions by the loss of OSiMe3 from M(OMe)3(OSiMe3), in the gas", "what_changes": "the central atom, M", "about": "These values are gathered from the members' own records, and the series may have further members that aren't given here. A pair of members is compared in the methods that have both. The methods disagree on it if two put it in opposite orders, each by more than any stated margin, and it's otherwise too close to tell if one is within that margin. Signs are counted likewise. A percentage is null where the mean size is within the margin. Agreement between methods doesn't show that they're right.", "quantities": [{"quantity": "the threshold at 0 K of dissociative attachment, with the electron on what is lost, in eV", "methods_and_checks": ["A threshold is the least energy that an electron has to bring for the parts at rest, with no barrier or resonance calculated, and a negative one means that the step gives out energy. Single points in PySCF, in a triple-zeta basis with diffuse functions (quadruple zeta for CCSD(T)), on ωB97X-D3(BJ) structures, with a shared spin–orbit shift and, unless the value is vertical, zero-point energy. A member may never have been made. Each ion has the lowest form that any start reached. Other isomers weren't searched for, and may lie lower. Thresholds of attachment aren't checked against measurements."], "members": [{"member": "e⁻ + Ti(OMe)3(OSiMe3) → Ti(OMe)3 + OSiMe3⁻", "ωB97M-V": 1.78, "PBE0-D3(BJ)": 1.93, "r²SCAN-D4": 2.11, "B2GP-PLYP-D3(BJ)": 2.07}, {"member": "e⁻ + Zr(OMe)3(OSiMe3) → Zr(OMe)3 + OSiMe3⁻", "ωB97M-V": 2.79, "PBE0-D3(BJ)": 2.77, "r²SCAN-D4": 2.68, "B2GP-PLYP-D3(BJ)": 2.86}, {"member": "e⁻ + Hf(OMe)3(OSiMe3) → Hf(OMe)3 + OSiMe3⁻", "ωB97M-V": 3.1, "PBE0-D3(BJ)": 3.04, "r²SCAN-D4": 2.97, "B2GP-PLYP-D3(BJ)": 3.15}], "agreement": {"margin": 0.05, "all methods": {"on_each_member's_sign": {"agree": 3, "disagree": 0}, "on_each_pair's_order": {"agree": 3, "disagree": 0}}, "PBE0-D3(BJ) against ωB97M-V": {"on_each_member's_sign": {"agree": 3, "disagree": 0}, "on_each_pair's_order": {"agree": 3, "disagree": 0}, "mean_difference": 0.0233, "mean_absolute_difference_as_percent_of_the_mean_size": 3.0, "mean_absolute_difference_in_changes_between_members_as_percent_of_their_mean_size": 15.9}, "r²SCAN-D4 against ωB97M-V": {"on_each_member's_sign": {"agree": 3, "disagree": 0}, "on_each_pair's_order": {"agree": 3, "disagree": 0}, "mean_difference": 0.03, "mean_absolute_difference_as_percent_of_the_mean_size": 7.4, "mean_absolute_difference_in_changes_between_members_as_percent_of_their_mean_size": 34.8}, "B2GP-PLYP-D3(BJ) against ωB97M-V": {"on_each_member's_sign": {"agree": 3, "disagree": 0}, "on_each_pair's_order": {"agree": 3, "disagree": 0}, "mean_difference": 0.137, "mean_absolute_difference_as_percent_of_the_mean_size": 5.3, "mean_absolute_difference_in_changes_between_members_as_percent_of_their_mean_size": 18.2}}}, {"quantity": "the threshold at 0 K of dissociative ionisation, in eV", "methods_and_checks": ["A threshold is the least energy that an electron has to bring for the parts at rest, with no barrier or resonance calculated, and a negative one means that the step gives out energy. Single points in PySCF, in a triple-zeta basis with diffuse functions (quadruple zeta for CCSD(T)), on ωB97X-D3(BJ) structures, with a shared spin–orbit shift and, unless the value is vertical, zero-point energy. A member may never have been made. Each ion has the lowest form that any start reached. Other isomers weren't searched for, and may lie lower. The check that follows covers only the members that are marked as within it. On 16 measured thresholds of dissociative ionisation (of halomethanes, three hydrides and three carbonyls), ωB97M-V is off by a mean of 0.25 eV (2.1%), which passes the limit of 3% that was set beforehand, as do its trends."], "members": [{"member": "e⁻ + Ti(OMe)3(OSiMe3) → Ti(OMe)3⁺ + OSiMe3 + 2 e⁻", "ωB97M-V": 11.44, "PBE0-D3(BJ)": 11.3, "r²SCAN-D4": 11.28, "B2GP-PLYP-D3(BJ)": 11.46}, {"member": "e⁻ + Zr(OMe)3(OSiMe3) → Zr(OMe)3⁺ + OSiMe3 + 2 e⁻", "ωB97M-V": 11.55, "PBE0-D3(BJ)": 11.38, "r²SCAN-D4": 11.32, "B2GP-PLYP-D3(BJ)": 11.64}, {"member": "e⁻ + Hf(OMe)3(OSiMe3) → Hf(OMe)3⁺ + OSiMe3 + 2 e⁻", "ωB97M-V": 11.93, "PBE0-D3(BJ)": 11.75, "r²SCAN-D4": 11.73, "B2GP-PLYP-D3(BJ)": 12.01}], "agreement": {"margin": 0.05, "all methods": {"on_each_member's_sign": {"agree": 3, "disagree": 0}, "on_each_pair's_order": {"agree": 2, "disagree": 0, "too_close_to_tell": 1}}, "PBE0-D3(BJ) against ωB97M-V": {"on_each_member's_sign": {"agree": 3, "disagree": 0}, "on_each_pair's_order": {"agree": 3, "disagree": 0}, "mean_difference": -0.163, "mean_absolute_difference_as_percent_of_the_mean_size": 1.4, "mean_absolute_difference_in_changes_between_members_as_percent_of_their_mean_size": 8.2}, "r²SCAN-D4 against ωB97M-V": {"on_each_member's_sign": {"agree": 3, "disagree": 0}, "on_each_pair's_order": {"agree": 2, "disagree": 0, "too_close_to_tell": 1}, "mean_difference": -0.197, "mean_absolute_difference_as_percent_of_the_mean_size": 1.7, "mean_absolute_difference_in_changes_between_members_as_percent_of_their_mean_size": 14.3}, "B2GP-PLYP-D3(BJ) against ωB97M-V": {"on_each_member's_sign": {"agree": 3, "disagree": 0}, "on_each_pair's_order": {"agree": 3, "disagree": 0}, "mean_difference": 0.0633, "mean_absolute_difference_as_percent_of_the_mean_size": 0.5, "mean_absolute_difference_in_changes_between_members_as_percent_of_their_mean_size": 14.3}}}, {"quantity": "the threshold at 0 K of dissociative attachment, with the electron on what remains, in eV", "methods_and_checks": ["A threshold is the least energy that an electron has to bring for the parts at rest, with no barrier or resonance calculated, and a negative one means that the step gives out energy. Single points in PySCF, in a triple-zeta basis with diffuse functions (quadruple zeta for CCSD(T)), on ωB97X-D3(BJ) structures, with a shared spin–orbit shift and, unless the value is vertical, zero-point energy. A member may never have been made. Each ion has the lowest form that any start reached. Other isomers weren't searched for, and may lie lower. Thresholds of attachment aren't checked against measurements."], "members": [{"member": "e⁻ + Ti(OMe)3(OSiMe3) → Ti(OMe)3⁻ + OSiMe3", "ωB97M-V": 4.61, "PBE0-D3(BJ)": 4.76, "r²SCAN-D4": 4.93, "B2GP-PLYP-D3(BJ)": 5.06}, {"member": "e⁻ + Zr(OMe)3(OSiMe3) → Zr(OMe)3⁻ + OSiMe3", "ωB97M-V": 5.43, "PBE0-D3(BJ)": 5.3, "r²SCAN-D4": 5.29, "B2GP-PLYP-D3(BJ)": 5.52}, {"member": "e⁻ + Hf(OMe)3(OSiMe3) → Hf(OMe)3⁻ + OSiMe3", "ωB97M-V": 5.66, "PBE0-D3(BJ)": 5.49, "r²SCAN-D4": 5.52, "B2GP-PLYP-D3(BJ)": 5.74}], "agreement": {"margin": 0.05, "all methods": {"on_each_member's_sign": {"agree": 3, "disagree": 0}, "on_each_pair's_order": {"agree": 3, "disagree": 0}}, "PBE0-D3(BJ) against ωB97M-V": {"on_each_member's_sign": {"agree": 3, "disagree": 0}, "on_each_pair's_order": {"agree": 3, "disagree": 0}, "mean_difference": -0.05, "mean_absolute_difference_as_percent_of_the_mean_size": 2.9, "mean_absolute_difference_in_changes_between_members_as_percent_of_their_mean_size": 30.5}, "r²SCAN-D4 against ωB97M-V": {"on_each_member's_sign": {"agree": 3, "disagree": 0}, "on_each_pair's_order": {"agree": 3, "disagree": 0}, "mean_difference": 0.0133, "mean_absolute_difference_as_percent_of_the_mean_size": 3.8, "mean_absolute_difference_in_changes_between_members_as_percent_of_their_mean_size": 43.8}, "B2GP-PLYP-D3(BJ) against ωB97M-V": {"on_each_member's_sign": {"agree": 3, "disagree": 0}, "on_each_pair's_order": {"agree": 3, "disagree": 0}, "mean_difference": 0.207, "mean_absolute_difference_as_percent_of_the_mean_size": 3.9, "mean_absolute_difference_in_changes_between_members_as_percent_of_their_mean_size": 35.2}}}]}